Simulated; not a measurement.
{"formula": "Fe10O9F11", "space_group": "Pm", "property": "a calculation that gave no result", "of": {"calculation": "the spins' linear response", "settings": {"transition": "Curie", "functional": "r2SCAN"}}, "method": {"name": "the spins' linear response, for the crystal as relaxed in r²SCAN+U (U = 2.5 eV on Fe)", "program": "dft"}, "notes": ["The remaining notes are on the crystal's structure and ground state.", "In our tests on five chlorides and bromides, the gap in r²SCAN with a U was up to 1.5 eV too narrow. We have tested no fluoride, whose gap may be several eV too narrow.", "r²SCAN+U can choose the wrong magnetic order, or give one to a crystal that really has none."], "structure": {"cell": {"a": 4.676, "b": 15.258, "c": 4.686, "beta": 91.66}, "sites": [["Fe", "1a", 0, 0, 0], ["Fe", "1b", 0.4441, 0.5, 0.493], ["Fe", "2c", 0.0352, 0.4016, 0.9948], ["Fe", "2c", 0.4537, 0.2985, 0.5113], ["Fe", "2c", 0.5043, 0.0927, 0.4966], ["Fe", "2c", 0.9591, 0.2073, 0.942], ["O", "1a", 0.301, 0, 0.2968], ["O", "1a", 0.701, 0, 0.6933], ["O", "1b", 0.1878, 0.5, 0.7972], ["O", "2c", 0.176, 0.3018, 0.7917], ["O", "2c", 0.299, 0.3987, 0.3008], ["O", "2c", 0.6695, 0.2015, 0.6667], ["F", "1b", 0.7963, 0.5, 0.1951], ["F", "2c", 0.1874, 0.1096, 0.7821], ["F", "2c", 0.2681, 0.201, 0.2768], ["F", "2c", 0.687, 0.4012, 0.699], ["F", "2c", 0.7824, 0.3029, 0.1828], ["F", "2c", 0.7839, 0.1115, 0.1801]], "relaxed_in": "r²SCAN+U (U = 2.5 eV on Fe)", "starting_structure": "a calculated one from the Materials Project"}, "ground_state": {"method": "r²SCAN+U", "program": "dft", "energy_above_hull_meV_per_atom": 25, "magnetic_order": "ferrimagnetic"}, "notes_on_the_results": {"notes": ["The calculation in r²SCAN gave no ordering temperature. The response leaves out the U with which the crystal was relaxed. In this calculation its electrons settled in a metallic state, which is probably not their lowest, so there are no values."]}, "run_times": {"this_calculation": ["r²SCAN single point (30 atoms, 60 k-points, spin-polarised, light settings): 69 s on 16 vCPUs (Intel Xeon)."]}}